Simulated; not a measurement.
{"formula": "In5SnSb3Te", "space_group": "P1", "property": "electronic permittivity and Born charges", "method": {"name": "HSE06 perturbation theory, with the ions held, on the structure from r²SCAN+rVV10", "program": "dft", "known_error": "In our tests of HSE06 on 19 crystals without moments, the electronic permittivity was typically 2% from the measured one, and at worst 35% too low."}, "notes": ["The structure's stability wasn't tested in HSE06.", "The remaining notes are on the crystal's structure and ground state.", "Without spin–orbit coupling, a narrow gap in r²SCAN+rVV10 of a compound of Sb, Te, Hg or Tl can be too wide as well as too narrow."], "caution": "Some of these results are doubtful; see the notes after them.", "values": {"electronic_permittivity": null, "refractive_index": null, "principal_refractive_indices": null, "birefringence": null, "reflectance_below_the_gap": null, "electronic_polarisability_Å3_per_formula_unit": null, "electronic_permittivity_tensor": null, "born_charges_e": null}, "structure": {"cell": {"a": 6.549, "b": 8.034, "c": 8.017, "alpha": 80.25, "beta": 65.87, "gamma": 65.92}, "sites": [["In", "1a", 0, 0, 0], ["In", "1a", 0.1793, 0.4049, 0.201], ["In", "1a", 0.3926, 0.8074, 0.385], ["In", "1a", 0.602, 0.1951, 0.5753], ["In", "1a", 0.7985, 0.6151, 0.7836], ["Sn", "1a", 0.0499, 0.1037, 0.2897], ["Sb", "1a", 0.2497, 0.5044, 0.49], ["Sb", "1a", 0.4368, 0.9036, 0.6896], ["Sb", "1a", 0.8452, 0.704, 0.0877], ["Te", "1a", 0.642, 0.3071, 0.8876]], "relaxed_in": "r²SCAN+rVV10", "starting_structure": "a calculated one from the Materials Project"}, "ground_state": {"method": "r²SCAN+rVV10", "program": "dft", "energy_above_hull_meV_per_atom": 10, "magnetic_order": "none"}, "notes_on_the_results": {"notes": ["The numbers that follow are only as calculated, and are too unsure to count as results. The response to a field didn't converge with the k-points of our usual mesh, and no finer one was run.", "Electronic permittivity ε∞, with the ions held: principal values of 13.08, 13.45 and 13.71, with a mean of 13.41. Well below the gap and above the vibrations, the mean gives a refractive index of 3.663, and the birefringence is 0.087.", "Born charges in e, as means over directions, with their range over an element's sites: In +2.08 to +2.51, Sn −0.71, Sb −2.38 to −2.34, Te −3.57.", "Where the gap without exact exchange is narrow or closed, as it is here, HSE06's electronic permittivity can be far off.", "Spin–orbit coupling closes the gap in r²SCAN+rVV10, so these values, which leave it out, may be far off."]}, "run_times": {"this_property": ["HSE06 single point (10 atoms, 36 k-points): 54 s on 16 vCPUs (AMD EPYC).", "HSE06 DFPT permittivity and Born charges with their ground state (10 atoms, 36 k-points): 33 min on 32 vCPUs (AMD EPYC).", "Together these used 18 vCPU-hours."]}}